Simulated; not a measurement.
{"formula": "Fr2RbVF6", "space_group": "R-3m", "property": "Bader charges", "method": {"name": "r²SCAN+U (U = 1 eV on V), with Bader's analysis of the density", "program": "our DFT code", "known_error": "In our tests on over 100 crystals, our DFT code's and VASP's mean charges of an element differed by 0.01 e in the median, and by about 0.3 e at most, in perchlorates, where our DFT code's match a calculation with all the electrons."}, "notes": ["A Bader charge is not an oxidation state: in a salt it's usually smaller, and in an alloy it also counts how the atoms share the space.", "Our own script averages the atoms' charges, and gives any maximum of the density on a bond between two like atoms of a non-metal or metalloid to those atoms.", "The values leave out spin–orbit coupling.", "The remaining notes are on the crystal's structure and ground state.", "Nearly all the compounds of Fr from which the hull is built are copies of like elements' compounds, so a missing competing phase is likelier than usual.", "In our tests on five chlorides and bromides, the gap in r²SCAN with a U was up to 1.5 eV too narrow. We have tested no fluoride, whose gap may be several eV too narrow.", "r²SCAN+U can choose the wrong magnetic order, or give one to a crystal that really has none.", "With a U, an order of the d orbitals can distort a crystal far more than it really does."], "caution": "The crystal's structure or ground state is in some doubt; see the notes after the results.", "values": {"mean_charges_e": {"Fr": 0.94, "Rb": 0.9, "V": 2.11, "F": -0.81}, "mean_basin_volumes_Å3": {"Fr": 38.6, "Rb": 23.6, "V": 7.7, "F": 15.6}}, "structure": {"cell": {"a": 6.57, "c": 16.194}, "sites": [["Fr", "6c", 0, 0, 0.2492], ["Rb", "3a", 0, 0, 0], ["V", "3b", 0, 0, 0.5], ["F", "18h", 0.14, 0.86, 0.5697]], "relaxed_in": "r²SCAN+U (U = 1 eV on V)", "starting_structure": "a guess, made by putting other elements into another crystal's structure, with its cell estimated from like compounds, by learned potentials and a fit to DFT's volumes"}, "ground_state": {"method": "r²SCAN+U", "program": "our DFT code", "energy_above_hull_meV_per_atom": 0, "magnetic_order": "ferromagnetic", "kind_of_order_is_decided_in_this_method": false}, "notes_on_the_results": {"notes": ["The remaining notes are on the crystal's structure and ground state.", "The crystal's structure is within 0.1 Å of space group Fm-3m.", "The crystal's relaxation began in space group R-3 with 10 atoms in the primitive cell, and ended within 0.03 Å of the higher symmetry of space group R-3m.", "The magnetic order is undecided, since the lowest states are too close to rank with confidence."]}, "run_times": {"this_property": ["Our DFT code, r²SCAN+U single point with Bader charges (10 atoms, 6×6×6 k-mesh, spin-polarised): 49 s on 16 vCPUs (Intel Xeon)."]}}